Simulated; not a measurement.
{"formula": "Ag4SnP10", "space_group": "R3m", "property": "Seebeck coefficient against doping and temperature", "of": {"carriers": "electrons"}, "method": {"name": "Boltzmann equation at a constant relaxation time, on r²SCAN's bands with spin–orbit coupling", "program": "The DFT code and BoltzTraP2 26.3.1", "known_error": "In our tests on six undoped semimetals at 300 K, it had the wrong sign in four, and missed the measured coefficients by 9 to 177 μV/K. In later tests with the DFT code on ScAs and WSi₂, whose bands overlap by over 1 eV, it had the right signs, and missed their small coefficients by up to 7 μV/K. Our only test on a doped crystal whose bands overlap by over 0.1 eV in r²SCAN was Cu₃SbSe₄, which is really a semiconductor, and there it missed measured coefficients by up to 340 μV/K."}, "notes": ["BoltzTraP2 interpolated the bands from 288 k-points that symmetry leaves distinct, and misses further points near the edges by about 1 meV.", "Each mass is that of one parabolic band with as many electrons and the same conductivity or Seebeck coefficient. Those are of the electrons alone, and count the undoped crystal's own among them.", "The values without an axis are for grains of all orientations side by side.", "While one sign of carrier conducts, the coefficient depends on how the relaxation time changes with energy, and not on its length. The second set of values has scattering in proportion to the density of states, which in doped crystals missed measurements by more, nearly always falling short, and sometimes had the wrong sign. Among undoped semimetals it had the measured sign in CoSi, NbP, NbAs, TaAs and ScAs, but on r²SCAN's bands not in Fe₂VAl.", "Doping only moves the Fermi level in the static crystal's bands, which is crude at 10²¹ per cm³. Phonon drag and polarons are left out, and whether the crystal can be so doped or so heated isn't calculated."], "caution": "Some of these results are doubtful; see the notes after them.", "values": {"net_doping_per_cm3": [1e+18, 1e+19, 1e+20, 1e+21], "seebeck_coefficient_microvolt_per_K": {"300 K": [3, 1, -25, -24], "600 K": [-1, -5, -43, -47], "900 K": [-12, -17, -60, -66]}, "seebeck_coefficient_with_scattering_by_density_of_states_microvolt_per_K": {"300 K": [-27, -30, -22, -8], "600 K": [-50, -51, -31, 4], "900 K": [-51, -51, -31, 19]}, "seebeck_coefficient_by_axis_microvolt_per_K": {"a": {"300 K": [13, 11, -22, -27], "600 K": [16, 12, -37, -54], "900 K": [9, 4, -52, -76]}, "c": {"300 K": [-24, -25, -29, -17], "600 K": [-47, -49, -54, -29], "900 K": [-68, -69, -78, -37]}}, "conductivity_over_relaxation_time_1e18_per_ohm_m_s": {"300 K": [8.4, 8.4, 11, 60], "600 K": [9.2, 9.3, 11, 58], "900 K": [11, 11, 13, 55]}, "conductivity_over_relaxation_time_by_axis_1e18_per_ohm_m_s": {"a": {"300 K": [9.2, 9.1, 10, 65], "600 K": [10, 10, 11, 63], "900 K": [12, 12, 13, 60]}, "c": {"300 K": [6.8, 7.0, 11, 51], "600 K": [7.5, 7.8, 12, 48], "900 K": [8.7, 9.0, 12, 43]}}, "undoped_seebeck_coefficient_microvolt_per_K": {"300 K": 4, "600 K": -1, "900 K": -11}, "undoped_seebeck_coefficient_with_scattering_by_density_of_states_microvolt_per_K": {"300 K": -26, "600 K": -50, "900 K": -51}, "undoped_seebeck_coefficient_by_axis_microvolt_per_K": {"a": {"300 K": 14, "600 K": 17, "900 K": 10}, "c": {"300 K": -24, "600 K": -47, "900 K": -68}}, "undoped_conductivity_over_relaxation_time_1e18_per_ohm_m_s": {"300 K": 8.4, "600 K": 9.2, "900 K": 11}, "undoped_conductivity_over_relaxation_time_by_axis_1e18_per_ohm_m_s": {"a": {"300 K": 9.2, "600 K": 10, "900 K": 12}, "c": {"300 K": 6.7, "600 K": 7.5, "900 K": 8.7}}, "undoped_carriers_of_each_sign_per_cm3": {"300 K": 4.4e+19, "600 K": 5.2e+19, "900 K": 6.7e+19}, "fermi_level_above_the_conduction_band_bottom_eV": {"300 K": [0.22, 0.23, 0.36, 0.78], "600 K": [0.23, 0.24, 0.36, 0.77], "900 K": [0.25, 0.26, 0.35, 0.75]}, "conductivity_mass_in_electron_masses": {"300 K": [0.23, 0.23, 0.27, 0.47], "600 K": [0.25, 0.25, 0.28, 0.49], "900 K": [0.27, 0.27, 0.3, 0.52]}, "seebeck_mass_in_electron_masses": {"300 K": [0.19, 0.2, 0.21, 0.81], "600 K": [0.2, 0.21, 0.24, 0.8], "900 K": [0.24, 0.24, 0.29, 0.75]}, "highest_power_factor_over_relaxation_time_1e10_W_per_m_K2_s": {"300 K": 4.8, "600 K": 15, "900 K": 26}, "doping_at_that_power_factor_per_cm3": {"300 K": 6e+20, "600 K": 6e+20, "900 K": 7e+20}, "seebeck_coefficient_at_that_power_factor_microvolt_per_K": {"300 K": -34, "600 K": -60, "900 K": -79}, "overlap_of_these_bands_eV": 0.33}, "structure": {"cell": {"a": 7.491, "c": 18.731}, "sites": [["Ag", "3a", 0, 0, 0], ["Ag", "9b", 0.1359, 0.8641, 0.463], ["Sn", "3a", 0, 0, 0.5859], ["P", "3a", 0, 0, 0.1308], ["P", "9b", 0.1544, 0.8456, 0.329], ["P", "9b", 0.1745, 0.8255, 0.8341], ["P", "9b", 0.1746, 0.8254, 0.9504]], "relaxed_in": "r²SCAN", "starting_structure": "a calculated one, made by putting other elements into a structure from the Materials Project or the Crystallography Open Database and relaxing it with the learned potential PET-OMat"}, "ground_state": {"method": "r²SCAN", "program": "dft", "energy_above_hull_meV_per_atom": 5, "magnetic_order": "none"}, "notes_on_the_results": {"notes": ["The undoped crystal's own electrons and holes change the coefficient by 10 μV/K or more up to 10¹⁹ per cm³ at 300 K, up to 10²⁰ at 600 K and up to 10²⁰ at 900 K, and the second set's often at heavier doping and lower temperature too. Those values, of which some even have their sign reversed, hang on the overlap, and on giving electrons and holes the same relaxation time. r²SCAN can close a real gap. HSE06 gives these bands no gap.", "The bands have an overlap of 0.33 eV, against an overlap of 0.33 eV without spin–orbit coupling. A narrow gap or an overlap can change much with the method, and these results with it.", "Within 0.3 eV of their bottom, the conduction bands have minima at the zone-boundary point k = (0, 0, 1.5) (one valley). Here k is in the reciprocal axes of the conventional cell. Valleys with a barrier of under 15 meV between them count as one.", "If the real crystal has a gap, even HSE06 may leave it too narrow or closed, since the structure was relaxed without one, which can move the bonds that set it.", "The undoped values hang on the overlap, and the coefficient above all on the assumption that electrons and holes have the same relaxation time. At 300 K the two sets disagree even in its sign, so the bands alone don't settle it.", "The highest power factor is sought among the dopings of 10¹⁷ to 10²¹ per cm³ that give the coefficient the carriers' own sign, and leave the Fermi level within 0.5 eV of the overlap. At 300, 600 and 900 K its coefficient is under 100 μV/K in size, so the carriers' own conduction of heat would leave a poor thermoelectric."]}, "run_times": {"this_property": ["r²SCAN+SOC single point with band energies, 4 runs (15 atoms, 6×6×6 k-mesh): from 20 s (bands at 27 k-points) to 80 s (bands at 98 k-points) on 16 vCPUs, summing to 3.1 min.", "BoltzTraP2, band interpolation and Boltzmann transport (15 atoms, 20 bands, 288 irreducible k-points): 8 s on 4 vCPUs (AMD EPYC).", "BoltzTraP2, band interpolation and search for valleys (15 atoms, 20 bands, 288 irreducible k-points): 5 s on 4 vCPUs (AMD EPYC).", "Together these used 51 vCPU-minutes."]}}